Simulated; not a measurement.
{"formula": "C12H11ClN2O8", "space_group": "C2/c", "property": "refractive index and optical absorption", "method": {"name": "r²SCAN+rVV10 by independent particles, moved to HSE06's gap, without excitons, local fields, phonons or spin–orbit coupling", "program": "dft", "known_error": "In our tests on three crystals of molecules or rare-gas atoms the refractive index was 6 to 9% too high, partly because their relaxed cells are denser than the measured ones."}, "notes": ["Local fields, which are strong in a molecule or a molecular ion, would lower the index most along its bonds, and can halve the birefringence, though they hardly changed a carbonate's.", "The onsets rest on HSE06's gap, which is too narrow in such crystals, and leave out excitons, which lower a real edge and so take back much of that error, or reverse it. In our two tests, that gap lay 0.3 and 0.4 eV above the measured edge of absorption.", "Coordinates of k are in the reciprocal axes of the conventional cell.", "The remaining notes are on the crystal's structure and ground state.", "In a crystal of molecules, the gap in r²SCAN+rVV10 was typically 35 to 45% narrower than by G₀W₀ in our tests."], "structure": {"cell": {"a": 11.444, "b": 9.47, "c": 13.578, "beta": 114.47}, "sites": [["C", "8f", 0.0998, 0.1965, 0.588], ["C", "8f", 0.1106, 0.2268, 0.6909], ["C", "8f", 0.1204, 0.3039, 0.5275], ["C", "8f", 0.151, 0.4393, 0.5706], ["C", "8f", 0.1573, 0.4647, 0.6729], ["C", "8f", 0.1779, 0.4466, 0.0066], ["H", "4c", 0.25, 0.25, 0], ["H", "8f", 0.0768, 0.0903, 0.5568], ["H", "8f", 0.0995, 0.1493, 0.7448], ["H", "8f", 0.1136, 0.2843, 0.4467], ["H", "8f", 0.1476, 0.3831, 0.808], ["H", "8f", 0.1747, 0.4323, 0.2105], ["O", "8f", 0.0504, 0.0493, 0.3456], ["O", "8f", 0.1017, 0.2266, 0.2469], ["O", "8f", 0.1544, 0.4721, 0.9106], ["O", "8f", 0.2235, 0.331, 0.0566], ["N", "8f", 0.1378, 0.3588, 0.7293], ["Cl", "4e", 0, 0.1389, 0.25]], "relaxed_in": "r²SCAN+rVV10", "starting_structure": "a measured one from the Crystallography Open Database"}, "values": {"refractive_index_at_long_wavelengths": 1.69, "electronic_permittivity": 2.87, "refractive_index_at_589_nm": 1.72, "refractive_index_at_589_nm_by_polarisation": {"perpendicular to the bc plane": 1.51, "along b": 1.81, "along c": 1.84}, "birefringence_at_long_wavelengths": 0.299, "birefringence_at_589_nm": 0.326, "abbe_number": 32, "onset_of_direct_absorption_at_1_per_μm_eV": 4.81, "onset_above_band_gap_eV": 0.08, "onset_of_direct_absorption_at_10_per_μm_eV": 5.49, "direct_absorption_at_589_nm_per_μm": 0, "efficiency_of_an_ideal_solar_cell_0.5_μm_thick_by_direct_absorption_percent": 0.0}, "ground_state": {"method": "r²SCAN+rVV10", "program": "dft", "energy_above_hull_meV_per_atom": 428, "magnetic_order": "none"}, "notes_on_the_results": {"notes": ["Every transition is moved up by 1.25 eV, which makes the least direct gap 4.74 eV, as in HSE06. That is also its band gap, to within 0.02 eV.", "The transition across r²SCAN+rVV10's least direct gap, at the zone-boundary point k = (0.5, 0.5, −0.5), is weak: its Kane energy 2|p|²/m is 0.04 eV, as a mean over polarisations. That is summed over the 4 transitions within about 0.03 eV of the lowest. The first transition at that point whose mean Kane energy is 1 eV or more lies 1.04 eV higher.", "Some polarisation reaches 1 per μm at 4.79 eV, and at 4.94 eV all of them do, a spread of 0.16 eV. The first polarisation lies along a and the last at 54° from c, 60° apart.", "Up to 12 eV, the mean ε₂, smoothed by 0.1 eV, has 5 peaks, of which the lowest in energy and the most prominent are 3.3 at 5.9 eV, 4.2 at 6.5 eV, 1.2 at 8.8 eV and 2.0 at 10.0 eV.", "The remaining notes are on the crystal's structure and ground state.", "Its volume ends 7% smaller than in the measured structure from which it began. The calculation leaves out thermal and zero-point expansion."]}, "run_times": {"this_property": ["HSE06 single point with band energies (68 atoms, 9 k-points, bands at 5 k-points): 38 s on 16 vCPUs (Intel Xeon).", "r²SCAN+rVV10 single point with independent-particle optics (68 atoms, 30 k-points, 287 bands, k·p interpolation between the k-points): 64 s on 16 vCPUs (Intel Xeon).", "r²SCAN+rVV10 single point with independent-particle optics (68 atoms, 30 k-points, 1 k-point for the optics, 95 empty bands): 21 s on 16 vCPUs (AMD EPYC).", "Together these used 33 vCPU-minutes."]}}